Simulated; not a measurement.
{"subject": "A step of wet etching: the Si–Si bond of Si(OH)₃–SiH₂F, attacked in water by water, with 3 further water molecules", "context": "The cluster is a free molecule that stands for one site of silicon, with no lattice to hold it. The etchant is met in rinses and every aqueous bath. Clusters and etchants are crossed systematically, so this needn't be a workable etch, and one step's rate isn't a film's etch rate.", "cluster_smiles": "O[Si:1](O)(O)[SiH2:2]F", "etchant_smiles": "[OH2:3]", "numbered_atoms": "1 is the centre, 2 leaves it, and 3 or an atom like it attacks. Protons on N, O, S and halogens are free to move, so the names are of the starting forms.", "total_charge": 0, "method": {"search": "A learned potential (OrbMol-v2), with a correction for the solvent that we fitted to DFT, searched at random for the complexes, intermediates and saddles, with protons passing directly or by way of the other molecules. It kept only paths on which the named etchant breaks the named bond, though a water may bind the centre too, and which leave the cluster's other bonds whole. So an attack by another of the molecules, on another bond or on a capping group may be faster. Most of that search ran on a quicker network that we taught to copy the potential, which then refined the lowest. All structures are closed shells, so no path by way of radicals, or of the solid's own electrons and holes, was searched.", "structures_and_vibrations": "B3LYP-D4 in PySCF, in a C-PCM continuum of water with SMD's radii (but at least 2 Å for metals), then converged the lowest candidates, followed each saddle downhill to both its ends by relaxations in short steps, and gave the vibrations, by differences of its forces. Its basis is def2-SVP on H to F, and def2-TZVP on heavier atoms without the main groups' f functions, with diffuse functions on N, chalcogens and halogens. Every structure, vibration and energy here is from DFT or beyond. ", "energies": "Final energies are single points by PySCF, in the def2-TZVPD basis with density fitting, in SMD's continuum of water at 25 °C, with SMD18's radii for Br and I and at least 2 Å for each metal. Elements past Kr have def2's scalar-relativistic core potentials, and there is no other relativity, no spin–orbit coupling and no counterpoise correction. The second continuum is C-PCM, with 1.2 times the van der Waals radii (1.32 Å for H, and at least 2.4 Å for metals) and no surface tensions. The values in a vacuum are on the same structures. There most ions with two or more negative charges don't bind their last electrons, which only the basis holds in. CCSD(T) is a composite estimate of its basis limit in a vacuum, with ωB97M-V's solvation energy added: Hartree–Fock in quadruple zeta, MP2's correlation extrapolated from triple and quadruple zeta (both by PySCF), and Psi4's DLPNO-CCSD(T) less its local MP2 in triple zeta, with its normal cut-offs, but for a tight one on pairs and looser ones on triples. The bases are jun-cc-pV(n+d)Z for H, B to F and Al to Cl, cc-pwCVnZ for the d block, and aug-cc-pwCVnZ less its highest diffuse shell for the heavier p block, with core potentials from Cu on. The d block's outer cores and the heavier p block's d shells are correlated, and other cores are frozen. On 14 small reactions of ours, the local approximation was 0.014 eV (0.6% of their mean size) from canonical CCSD(T) on average, and at most 0.04 eV (3%), and bound every complex a little too weakly.", "charges_and_bond_orders": "Charges, Wiberg's bond orders (both in intrinsic atomic orbitals) and frontier levels are ωB97M-V's in SMD. Atoms are numbered by their lines in that point's own structure, and angles are in degrees.", "free_energies": "A free energy adds to each method's energy the zero-point and thermal terms of a rigid rotor and harmonic oscillator, with Grimme's free-rotor entropy for soft modes, at 1 mol/L. Each state is the lowest arrangement that was found for it, with no symmetry number or entropy of conformers, so values are for one bond. Changes of conformer and of hydrogen bonds, the moves of protons away from an intermediate's centre or within the reactants' and products' complexes, and a metal's uptake of water are all taken to be fast.", "barriers_and_rates": "The barrier is the largest rise in free energy along the path, from the separate reactants, their complex, or any intermediate that is reached before that rise's top. B3LYP-D4, with estimated thermal terms, judges which minima off the path are so reached. But where such a minimum seemed deep enough to raise the barrier, and its way in lay within about 30 kJ/mol of that top, ωB97M-V at 25 °C settles it for all methods. Every method's barrier is along the path that is lowest by ωB97M-V, which needn't be its own lowest. Rates are Eyring's, with no tunnelling or recrossing. The continuum is that of pure water at 25 °C at every temperature, which is a rough stand-in for a hot or concentrated bath, and its own entropy is counted in the energy. Bringing molecules together costs a gas's entropy here, so a barrier from the separate reactants probably grows too fast with temperature, by roughly 15 kJ/mol in 100 K, and these rates give no reliable activation energy."}, "known_errors": "These calculations missed their check against measurements, in every method. On 31 measured rates of molecules in water, ωB97M-V's barriers are 13 kJ/mol (17%) off on average, which is over a hundredfold in rate. It orders 49 of 53 clearly different pairs of molecules' rates rightly, but its differences are about as far off as the measured ones are large. Against 19 etch rates of Si, Ge and their compounds, each taken as one site's barrier, it's 27 kJ/mol (30%) off, and orders only 16 of 21 clear pairs rightly, so it doesn't predict selectivities. Its 22 activation energies are 30 kJ/mol (51%) too low on average. No molecule tested an oxidation, fluoride's attack on Si, or any bond of Si or Ge but Si–O, and nothing tested HfO₂, ZrO₂, a low-k film or any III–V compound but AlN. For Si–Si and Si–H bonds, ωB97M-V's barriers are 4 kJ/mol (5%) off on average against five etch rates of silicon, in baths with no oxidant. In our own tests, three new searches in place of the one, with an earlier and less thorough way of following them up, moved 102 barriers by 4 kJ/mol (6%) on average, 13 of them by over 10, and by at most 26. Converging and vibrating the structures again in a triple-zeta basis on every atom moved 21 smaller cases' barriers by 1.2 kJ/mol (1.4%) on average, and by at most 4. The forces leave out the grid's response. Adding it, on a finer grid, moved 34 structures' free energies by 0.3 kJ/mol on average (0.4% of a typical barrier), and by at most 3.", "separate_reactants": {"about": "The zero of every level is the cluster alone at 1 mol/L, and the etchant together with its waters at 13.8 mol/L, which is pure water's 55.3 shared among such clusters, each in the continuum.", "cluster": {"centre": "Si2", "centre's_charge": 1.54, "centre's_neighbours": [{"atoms": "Si2–Si5", "group": "SiH₂(F), which leaves", "length_ang": 2.346, "bond_order": 0.87, "charge": 0.83}, {"atoms": "Si2–O1", "group": "OH", "length_ang": 1.644, "bond_order": 0.74, "charge": -0.91, "hydrogen_bonds_accepted": 0, "angle_from_the_leaving_atom": 114}, {"atoms": "Si2–O3", "group": "OH", "length_ang": 1.644, "bond_order": 0.74, "charge": -0.91, "hydrogen_bonds_accepted": 0, "angle_from_the_leaving_atom": 113}, {"atoms": "Si2–O4", "group": "OH", "length_ang": 1.642, "bond_order": 0.76, "charge": -0.91, "hydrogen_bonds_accepted": 0, "angle_from_the_leaving_atom": 103}], "highest_filled_eV": -10.159, "lowest_empty_eV": 0.676}, "etchant_with_its_waters": {"molecules": "4 H₂O", "highest_filled_eV": -11.552}}, "mechanism": "associative: the centre takes a new group, and the bond breaks afterwards", "lowest_path_found": [{"point": "the reactants' complex", "molecules": "Si₂H₅O₃F + 4 H₂O", "free_energy_at_25_C_kJ_per_mol": {"ωB97M-V": 9.9, "PBE0-D3(BJ)": 9.1, "r²SCAN-D4": 6.3, "LC-ωPBE-D3(BJ)": 13.6, "CCSD(T)": 14.6, "ωB97M-V in C-PCM": 9.1}, "energy_without_thermal_terms_by_ωB97M-V_kJ_per_mol": -47.8, "centre": "Si2", "centre's_charge": 1.54, "centre's_neighbours": [{"atoms": "Si2–Si5", "group": "SiH₂(F), which leaves", "length_ang": 2.358, "bond_order": 0.85, "charge": 0.78}, {"atoms": "Si2–O1", "group": "OH", "length_ang": 1.638, "bond_order": 0.76, "charge": -0.94, "hydrogen_bonds_accepted": 0, "angle_from_the_leaving_atom": 112}, {"atoms": "Si2–O3", "group": "OH", "length_ang": 1.651, "bond_order": 0.73, "charge": -0.92, "hydrogen_bonds_accepted": 0, "angle_from_the_leaving_atom": 110}, {"atoms": "Si2–O4", "group": "OH", "length_ang": 1.643, "bond_order": 0.75, "charge": -0.94, "hydrogen_bonds_accepted": 0, "angle_from_the_leaving_atom": 111}]}, {"point": "saddle 1", "what": "Between the two ends of its descents, Si2–O10 forms.", "unstable_mode_per_cm": "84i", "that_mode_mostly_changes": ["Si2–O10"], "free_energy_at_25_C_kJ_per_mol": {"ωB97M-V": 47.0, "PBE0-D3(BJ)": 53.7, "r²SCAN-D4": 47.5, "LC-ωPBE-D3(BJ)": 53.9, "CCSD(T)": 52.4, "ωB97M-V in C-PCM": 48.0}, "energy_without_thermal_terms_by_ωB97M-V_kJ_per_mol": -9.2, "centre": "Si2", "centre's_charge": 1.49, "centre's_neighbours": [{"atoms": "Si2–Si5", "group": "SiH₂(F), which leaves", "length_ang": 2.336, "bond_order": 0.87, "charge": 0.84}, {"atoms": "Si2–O1", "group": "OH", "length_ang": 1.695, "bond_order": 0.68, "charge": -0.93, "hydrogen_bonds_accepted": 0, "angle_from_the_leaving_atom": 96}, {"atoms": "Si2–O3", "group": "OH", "length_ang": 1.677, "bond_order": 0.69, "charge": -0.88, "hydrogen_bonds_accepted": 1, "angle_from_the_leaving_atom": 119}, {"atoms": "Si2–O4", "group": "OH", "length_ang": 1.665, "bond_order": 0.72, "charge": -0.91, "hydrogen_bonds_accepted": 0, "angle_from_the_leaving_atom": 120}, {"atoms": "Si2–O10", "group": "OH₂", "length_ang": 2.238, "bond_order": 0.22, "charge": -0.75, "hydrogen_bonds_accepted": 0, "angle_from_the_leaving_atom": 79}]}, {"point": "intermediate 1", "what": "an adduct", "molecules": "Si₂H₇O₄F + 3 H₂O", "free_energy_at_25_C_kJ_per_mol": {"ωB97M-V": 43.2, "PBE0-D3(BJ)": 45.6, "r²SCAN-D4": 40.0, "LC-ωPBE-D3(BJ)": 46.4, "CCSD(T)": 50.4, "ωB97M-V in C-PCM": 49.4}, "energy_without_thermal_terms_by_ωB97M-V_kJ_per_mol": -11.2, "centre": "Si2", "centre's_charge": 1.52, "centre's_neighbours": [{"atoms": "Si2–Si5", "group": "SiH₂(F), which leaves", "length_ang": 2.336, "bond_order": 0.85, "charge": 0.77}, {"atoms": "Si2–O1", "group": "OH", "length_ang": 1.662, "bond_order": 0.73, "charge": -0.91, "hydrogen_bonds_accepted": 0, "angle_from_the_leaving_atom": 121}, {"atoms": "Si2–O3", "group": "OH", "length_ang": 1.715, "bond_order": 0.61, "charge": -0.94, "hydrogen_bonds_accepted": 0, "angle_from_the_leaving_atom": 93}, {"atoms": "Si2–O4", "group": "OH", "length_ang": 1.677, "bond_order": 0.69, "charge": -0.88, "hydrogen_bonds_accepted": 1, "angle_from_the_leaving_atom": 117}, {"atoms": "Si2–O8", "group": "OH₂", "length_ang": 2.117, "bond_order": 0.28, "charge": -0.74, "hydrogen_bonds_accepted": 0, "angle_from_the_leaving_atom": 90}]}, {"point": "saddle 2", "what": "Between the two ends of its descents, Si2–Si5 breaks and H22 moves from O4 to O10.", "unstable_mode_per_cm": "162i", "that_mode_mostly_changes": ["Si2–Si5"], "free_energy_at_25_C_kJ_per_mol": {"ωB97M-V": 97.0, "PBE0-D3(BJ)": 96.7, "r²SCAN-D4": 91.7, "LC-ωPBE-D3(BJ)": 112.8, "CCSD(T)": 114.2, "ωB97M-V in C-PCM": 104.0}, "energy_without_thermal_terms_by_ωB97M-V_kJ_per_mol": 35.6, "centre": "Si2", "centre's_charge": 1.8, "centre's_neighbours": [{"atoms": "Si2–Si5", "group": "SiH₂(F), which leaves", "length_ang": 3.017, "bond_order": 0.35, "charge": 0.34}, {"atoms": "Si2–O1", "group": "OH", "length_ang": 1.668, "bond_order": 0.69, "charge": -0.88, "hydrogen_bonds_accepted": 1, "angle_from_the_leaving_atom": 86}, {"atoms": "Si2–O3", "group": "OH", "length_ang": 1.652, "bond_order": 0.74, "charge": -0.91, "hydrogen_bonds_accepted": 0, "angle_from_the_leaving_atom": 86}, {"atoms": "Si2–O4", "group": "OH", "length_ang": 1.7, "bond_order": 0.61, "charge": -0.86, "hydrogen_bonds_accepted": 1, "angle_from_the_leaving_atom": 173}, {"atoms": "Si2–O9", "group": "OH", "length_ang": 1.66, "bond_order": 0.71, "charge": -0.88, "hydrogen_bonds_accepted": 1, "angle_from_the_leaving_atom": 79}], "other_changing_bonds": [{"atoms": "O4–H22", "length_ang": 1.553, "bond_order": 0.17}, {"atoms": "O10–H22", "length_ang": 1.026, "bond_order": 0.65}]}, {"point": "intermediate 2", "what": "an intermediate with the bond broken and a new group on the centre", "molecules": "SiH₄O₄ + SiH₂F⁻ + H₃O⁺ + 2 H₂O", "free_energy_at_25_C_kJ_per_mol": {"ωB97M-V": 63.6, "PBE0-D3(BJ)": 63.9, "r²SCAN-D4": 57.3, "LC-ωPBE-D3(BJ)": 80.6, "CCSD(T)": 79.9, "ωB97M-V in C-PCM": 70.4}, "energy_without_thermal_terms_by_ωB97M-V_kJ_per_mol": 16.1, "centre": "Si2", "centre's_charge": 1.95, "centre's_neighbours": [{"atoms": "Si2–Si5", "group": "SiH₂(F), which leaves", "length_ang": 4.238, "bond_order": 0, "charge": 0.28}, {"atoms": "Si2–O1", "group": "OH", "length_ang": 1.638, "bond_order": 0.75, "charge": -0.91, "hydrogen_bonds_accepted": 0, "angle_from_the_leaving_atom": 97}, {"atoms": "Si2–O3", "group": "OH", "length_ang": 1.647, "bond_order": 0.7, "charge": -0.89, "hydrogen_bonds_accepted": 1, "angle_from_the_leaving_atom": 79}, {"atoms": "Si2–O4", "group": "OH", "length_ang": 1.622, "bond_order": 0.77, "charge": -0.92, "hydrogen_bonds_accepted": 1, "angle_from_the_leaving_atom": 41}, {"atoms": "Si2–O8", "group": "OH", "length_ang": 1.637, "bond_order": 0.76, "charge": -0.91, "hydrogen_bonds_accepted": 0, "angle_from_the_leaving_atom": 144}]}, {"point": "saddle 3", "what": "Between the two ends of its descents, H13 moves from O4 to Si5, H16 moves from O9 to O7 and H17 moves from O7 to O4.", "unstable_mode_per_cm": "882i", "that_mode_mostly_changes": ["Si5–H13", "O4–H13"], "free_energy_at_25_C_kJ_per_mol": {"ωB97M-V": 64.5, "PBE0-D3(BJ)": 60.2, "r²SCAN-D4": 49.1, "LC-ωPBE-D3(BJ)": 77.2, "CCSD(T)": 81.1, "ωB97M-V in C-PCM": 72.3}, "energy_without_thermal_terms_by_ωB97M-V_kJ_per_mol": 24.5, "centre": "Si2", "centre's_charge": 1.94, "centre's_neighbours": [{"atoms": "Si2–Si5", "group": "SiH₂(F), which leaves", "length_ang": 4.131, "bond_order": 0, "charge": 0.45}, {"atoms": "Si2–O1", "group": "OH", "length_ang": 1.661, "bond_order": 0.69, "charge": -0.89, "hydrogen_bonds_accepted": 1, "angle_from_the_leaving_atom": 76}, {"atoms": "Si2–O3", "group": "OH", "length_ang": 1.641, "bond_order": 0.74, "charge": -0.92, "hydrogen_bonds_accepted": 0, "angle_from_the_leaving_atom": 104}, {"atoms": "Si2–O4", "group": "OH", "length_ang": 1.61, "bond_order": 0.82, "charge": -0.97, "hydrogen_bonds_accepted": 1, "angle_from_the_leaving_atom": 40}, {"atoms": "Si2–O8", "group": "OH", "length_ang": 1.64, "bond_order": 0.75, "charge": -0.92, "hydrogen_bonds_accepted": 0, "angle_from_the_leaving_atom": 149}], "other_changing_bonds": [{"atoms": "O4–H13", "length_ang": 1.163, "bond_order": 0.45}, {"atoms": "Si5–H13", "length_ang": 1.91, "bond_order": 0.46}, {"atoms": "O7–H16", "length_ang": 1.48, "bond_order": 0.22}, {"atoms": "O9–H16", "length_ang": 1.047, "bond_order": 0.61}], "other_imaginary_modes_counted_as_real_per_cm": ["14i"]}, {"point": "the products' complex", "molecules": "SiH₄O₄ + SiH₃F + 3 H₂O", "free_energy_at_25_C_kJ_per_mol": {"ωB97M-V": -108.2, "PBE0-D3(BJ)": -90.0, "r²SCAN-D4": -105.3, "LC-ωPBE-D3(BJ)": -92.8, "CCSD(T)": -104.2, "ωB97M-V in C-PCM": -108.5}, "energy_without_thermal_terms_by_ωB97M-V_kJ_per_mol": -156.4, "centre": "Si2", "centre's_charge": 1.94, "centre's_neighbours": [{"atoms": "Si2–Si5", "group": "SiH₃(F), which leaves", "length_ang": 4.252, "bond_order": 0, "charge": 1.09}, {"atoms": "Si2–O1", "group": "OH", "length_ang": 1.63, "bond_order": 0.77, "charge": -0.94, "hydrogen_bonds_accepted": 0}, {"atoms": "Si2–O3", "group": "OH", "length_ang": 1.635, "bond_order": 0.76, "charge": -0.91, "hydrogen_bonds_accepted": 0}, {"atoms": "Si2–O4", "group": "OH", "length_ang": 1.627, "bond_order": 0.77, "charge": -0.93, "hydrogen_bonds_accepted": 0}, {"atoms": "Si2–O9", "group": "OH", "length_ang": 1.654, "bond_order": 0.7, "charge": -0.89, "hydrogen_bonds_accepted": 1}]}], "barrier": {"at_25_C_kJ_per_mol": {"ωB97M-V": 97.0, "PBE0-D3(BJ)": 96.7, "r²SCAN-D4": 91.7, "LC-ωPBE-D3(BJ)": 112.8, "CCSD(T)": 114.2, "ωB97M-V in C-PCM": 104.0}, "range_over_the_methods_kJ_per_mol": 22.5, "that_range_as_percent_of_ωB97M-V's_barrier": 23, "by_ωB97M-V_it_runs": "from the separate reactants to saddle 2", "its_parts_by_ωB97M-V_kJ_per_mol": {"energy_in_a_vacuum": 38.1, "the_continuum": -2.5, "zero_point_energy": 11.3, "thermal_enthalpy": -5.6, "minus_T_times_entropy": 55.6}, "the_same_rise_by_the_structures'_B3LYP-D4_kJ_per_mol": 103.3}, "rates": [{"celsius": 25, "barrier_by_ωB97M-V_kJ_per_mol": 97.0, "log10_of_the_rate_per_second_in_pure_water": {"ωB97M-V": -4.2, "PBE0-D3(BJ)": -4.1, "r²SCAN-D4": -3.3, "LC-ωPBE-D3(BJ)": -7.0, "CCSD(T)": -7.2, "ωB97M-V in C-PCM": -5.4}}, {"celsius": 80, "barrier_by_ωB97M-V_kJ_per_mol": 107.6, "log10_of_the_rate_per_second_in_pure_water": {"ωB97M-V": -3.0, "PBE0-D3(BJ)": -3.0, "r²SCAN-D4": -2.3, "LC-ωPBE-D3(BJ)": -5.4, "CCSD(T)": -5.6, "ωB97M-V in C-PCM": -4.1}}, {"celsius": 160, "barrier_by_ωB97M-V_kJ_per_mol": 123.2, "log10_of_the_rate_per_second_in_pure_water": {"ωB97M-V": -1.9, "PBE0-D3(BJ)": -1.9, "r²SCAN-D4": -1.3, "LC-ωPBE-D3(BJ)": -3.8, "CCSD(T)": -4.0, "ωB97M-V in C-PCM": -2.7}}], "net_reaction": {"about": "That bond's reaction with the neutral reagent, between separate molecules in the continuum with no explicit water, each at 1 mol/L but for water, which is pure. Against eight measured equilibria, ωB97M-V's net reactions are 28 kJ/mol (109%) too favourable for the four in which HF replaces a borate's OH, and 6 (47%) off on average for the rest.", "smiles": "O + O[Si](O)(O)[SiH2]F >> F[SiH3] + O[Si](O)(O)O", "free_energy_at_25_C_kJ_per_mol": {"ωB97M-V": -137.6, "PBE0-D3(BJ)": -117.8, "r²SCAN-D4": -132.2, "LC-ωPBE-D3(BJ)": -123.5, "CCSD(T)": -134.9, "ωB97M-V in C-PCM": -141.1}, "energy_without_thermal_terms_by_ωB97M-V_kJ_per_mol": -124.1}, "other_saddles_or_held_points": {"about": "These are the structures' own B3LYP-D4 energies, with no thermal terms, above the reactants' complex. None is on the paths above.", "list": [{"between": ["an adduct", "a side reaction's product"], "is_a_saddle": true, "energy_kJ_per_mol": 78.0, "changing_bonds_ang": ["Si–O 1.83", "Si–O 2.78", "O–H 1.19", "O–H 1.05", "O–H 1.48", "O–H 1.23"]}, {"between": ["intermediate 1", "an adduct"], "is_a_saddle": true, "energy_kJ_per_mol": 79.7, "changing_bonds_ang": ["O–H 1.19", "O–H 1.05", "O–H 1.48", "O–H 1.24"]}, {"between": ["intermediate 2", "an adduct"], "is_a_saddle": false, "energy_kJ_per_mol": 106.8, "changing_bonds_ang": ["Si–Si 2.89"]}, {"between": ["the products' complex", "intermediate 1"], "is_a_saddle": true, "energy_kJ_per_mol": 109.6, "changing_bonds_ang": ["Si–Si 3.09", "O–H 1.03", "O–H 1.54"]}, {"between": ["the reactants' complex", "intermediate 2"], "is_a_saddle": true, "energy_kJ_per_mol": 115.1, "changing_bonds_ang": ["Si–Si 2.98", "O–H 1.47", "O–H 1.06", "O–H 1.06", "O–H 1.44"]}, {"between": ["the products' complex", "an adduct"], "is_a_saddle": true, "energy_kJ_per_mol": 121.2, "changing_bonds_ang": ["Si–Si 3.04"]}]}, "starts_in_the_search": 8924, "series": ["Si(OH)₃ bound to a substituted Si, in which what changes is the group that leaves", "Si(OH)₃–SiH₂F with each etchant"], "structures_ang": {"the separate cluster": ["O 0.742 -1.459 -1.174", "Si 0.219 -0.601 0.128", "O -0.886 -1.644 0.756", "O 1.424 -0.220 1.176", "Si -0.684 1.492 -0.430", "F -1.944 1.254 -1.452", "H 1.444 -1.086 -1.727", "H -1.352 -1.399 1.570", "H 1.987 -0.911 1.560", "H -1.230 2.214 0.743", "H 0.280 2.358 -1.150"], "the reactants' complex": ["O 1.747 -1.159 0.668", "Si 1.839 0.467 0.486", "O 3.433 0.755 0.803", "O 1.560 0.965 -1.054", "Si 0.479 1.621 2.027", "F 1.557 2.575 2.864", "O -1.019 -1.886 -2.489", "O -0.667 -2.283 0.168", "O -1.037 0.802 -1.853", "O -1.419 0.259 0.766", "H 0.886 -1.621 0.503", "H 3.750 1.670 0.753", "H 0.635 0.967 -1.407", "H -0.462 2.621 1.475", "H -0.129 0.807 3.102", "H -1.097 -0.906 -2.406", "H -1.868 -2.178 -2.855", "H -0.833 -2.281 -0.812", "H -0.922 -3.158 0.497", "H -1.380 0.732 -0.927", "H -1.501 1.545 -2.268", "H -2.241 0.407 1.258", "H -1.311 -0.721 0.704"], "saddle 1": ["O -1.565 -2.631 0.619", "Si -0.430 -1.444 0.198", "O -1.286 -0.037 0.511", "O 0.793 -1.727 1.292", "Si -0.179 -2.133 -2.019", "F -0.091 -0.836 -3.025", "O 0.237 2.334 -1.674", "O -0.397 2.491 1.026", "O 2.124 1.505 1.557", "O 1.127 -0.006 -0.519", "H -1.843 -2.696 1.546", "H -2.209 -0.190 0.765", "H 0.648 -2.498 1.861", "H 1.075 -2.900 -2.235", "H -1.319 -2.931 -2.537", "H -0.085 2.614 -0.788", "H -0.561 2.268 -2.221", "H -0.804 1.595 0.930", "H -1.021 3.021 1.545", "H 2.162 1.051 2.413", "H 1.258 1.973 1.554", "H 1.583 0.419 0.249", "H 0.785 0.757 -1.047"], "intermediate 1": ["O 2.146 1.462 0.639", "Si 1.185 0.116 0.808", "O 2.392 -0.898 1.484", "O 0.141 -0.020 2.113", "Si 0.829 -1.331 -0.991", "F -0.154 -0.758 -2.187", "O -2.154 -1.574 1.800", "O -0.359 1.371 0.086", "O 0.103 2.167 -2.466", "O -2.813 0.295 -0.068", "H 1.728 2.277 0.326", "H 3.279 -0.820 1.104", "H 0.560 -0.460 2.870", "H 0.195 -2.600 -0.550", "H 2.104 -1.658 -1.681", "H -1.875 -2.430 1.442", "H -1.317 -1.078 1.953", "H -0.189 1.731 -0.823", "H -1.279 0.980 0.046", "H 0.102 1.285 -2.876", "H 0.997 2.511 -2.626", "H -2.925 -0.095 -0.948", "H -2.695 -0.474 0.545"], "saddle 2": ["O -1.146 -1.041 0.286", "Si -0.991 0.605 0.063", "O -2.355 1.531 0.179", "O -0.344 0.984 1.588", "Si -1.841 0.075 -2.783", "F -0.370 0.708 -3.422", "O 2.921 0.598 0.035", "O 0.847 -2.471 1.558", "O 0.337 1.140 -0.776", "O 1.846 -0.204 2.210", "H -0.975 1.000 2.323", "H -2.965 1.432 -0.568", "H 0.304 1.074 -1.749", "H -2.835 0.852 -3.622", "H -1.892 -1.242 -3.531", "H 3.451 1.408 0.107", "H 2.414 0.087 1.402", "H -1.542 -1.501 -0.470", "H 0.492 -2.994 2.294", "H 0.063 -2.070 1.111", "H 2.049 0.880 -0.335", "H 0.975 0.321 2.071", "H 1.555 -1.174 2.027"], "intermediate 2": ["O -2.707 -2.031 -0.594", "Si -1.567 -0.945 -1.046", "O -1.981 0.443 -0.262", "O -0.046 -1.329 -0.635", "Si 0.799 -1.247 2.457", "F 1.800 0.188 2.568", "O 2.081 0.121 -1.505", "O -1.499 -0.768 -2.672", "O 1.952 1.715 0.462", "O -0.404 2.624 0.260", "H -2.720 -2.902 -1.017", "H -2.918 0.669 -0.154", "H 0.190 -1.383 0.376", "H -0.133 -0.918 3.616", "H 1.721 -2.178 3.234", "H 2.072 1.066 -0.342", "H 1.338 -0.495 -1.280", "H -2.315 -0.581 -3.160", "H 2.881 -0.428 -1.531", "H 0.996 2.117 0.372", "H 1.948 1.156 1.288", "H -0.499 3.248 -0.476", "H -0.990 1.859 0.040"], "saddle 3": ["O -2.016 0.353 -0.155", "Si -1.588 -0.978 -1.052", "O -2.708 -2.161 -0.855", "O -0.088 -1.359 -0.609", "Si 0.754 -1.229 2.341", "F 1.780 0.156 2.481", "O 1.992 0.024 -1.553", "O -1.715 -0.684 -2.661", "O 1.935 1.691 0.340", "O -0.439 2.555 0.222", "H -2.939 0.647 -0.192", "H -2.840 -2.526 0.032", "H 0.193 -1.357 0.520", "H -0.208 -0.925 3.468", "H 1.636 -2.242 3.036", "H 2.027 1.009 -0.449", "H 1.244 -0.574 -1.271", "H -1.128 -0.022 -3.055", "H 2.786 -0.532 -1.575", "H 0.968 2.079 0.278", "H 1.962 1.159 1.178", "H -0.584 3.145 -0.535", "H -1.025 1.773 0.066"], "the products' complex": ["O -1.396 -1.571 -1.359", "Si -1.639 -0.448 -0.204", "O -3.232 -0.354 0.152", "O -1.244 1.064 -0.655", "Si 0.069 2.836 1.888", "F -0.578 1.482 2.553", "O 1.737 -2.119 0.655", "O 1.267 -1.601 -1.963", "O -0.749 -0.937 1.102", "O 1.153 1.158 -1.874", "H 1.827 1.479 -1.256", "H -3.663 -1.111 0.576", "H 0.651 3.595 3.015", "H 1.104 2.404 0.932", "H -1.030 3.579 1.244", "H 1.585 -1.898 -1.071", "H 1.711 -3.050 0.923", "H 1.711 -2.160 -2.618", "H -0.467 -1.684 -1.683", "H -0.646 -0.281 1.814", "H 0.856 -1.756 0.902", "H 1.333 0.193 -1.973", "H -0.360 1.179 -1.100"]}, "run_times": ["search by a learned potential (OrbMol-v2) plus a model of solvation, 5 runs (11 to 23 atoms): 45 to 1,128 s each on 16 vCPUs (AMD EPYC, Intel Xeon).", "convergence of saddles, with the descents to their ends, by B3LYP-D4 in C-PCM water, in PySCF, 9 runs (23 atoms): 301 to 1,531 s each on 8 vCPUs (AMD EPYC, Intel Xeon).", "relaxation of the lowest candidates by B3LYP-D4 in C-PCM water, in PySCF, 7 runs (23 atoms): 34 to 401 s each on 8 vCPUs (AMD EPYC, Intel Xeon).", "vibrations by B3LYP-D4 in C-PCM water, in PySCF, 7 runs (23 atoms): 479 to 743 s each on 16 vCPUs (AMD EPYC, Intel Xeon).", "def2-TZVPD single points in PySCF, in four functionals in SMD water, and in ωB97M-V also in C-PCM and a vacuum, 16 runs (3 to 23 atoms): 18 to 1,042 s each on 4 vCPUs (AMD EPYC, Intel Xeon).", "relaxed scan of a bond by B3LYP-D4 in C-PCM water, in PySCF (23 atoms): 196 s on 8 vCPUs (AMD EPYC).", "relaxation of the lowest candidates by B3LYP-D4 in C-PCM water, in PySCF, 5 runs (3 to 12 atoms): 16 to 146 s each on 4 vCPUs (AMD EPYC).", "vibrations by B3LYP-D4 in C-PCM water, in PySCF, 5 runs (3 to 12 atoms): 7 to 235 s each on 4 vCPUs (AMD EPYC, Intel Xeon).", "search by a learned potential (OrbMol-v2) plus a model of solvation, 3 runs (3 to 9 atoms): 10 to 208 s each on 4 vCPUs (AMD EPYC)."]}